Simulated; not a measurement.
{"formula": "PdCr2Te6", "space_group": "P-31m", "property": "magnetic moments under pressure", "method": {"name": "r²SCAN+rVV10, from cells of slightly less and more volume with the shape and atoms relaxed, at 0 K", "program": "dft", "known_error": "In our tests of r²SCAN on three strongly magnetic metals, the net moment's fall with pressure was within 12% of the measured one in two of them, but three times too small in YFe₂, and in 29 crystals whose d ln m/d ln V was 1 or more, another meta-GGA found no magnetic order in half, and typically differed by a factor of two in the rest."}, "notes": ["Its molecules, chains or layers are only weakly bound to one another, so the modulus, and any slope per GPa, is rough.", "The values leave out spin–orbit coupling.", "The remaining notes are on the crystal's structure and ground state.", "r²SCAN+rVV10 can give a metal moments that are too large, or that the real one lacks, and can choose the wrong order."], "values": {"log_moment_slope_with_log_volume": 0.33, "hydrostatic_bulk_modulus_GPa": 34.3}, "structure": {"cell": {"a": 6.815, "c": 5.756}, "sites": [["Pd", "1a", 0, 0, 0], ["Cr", "2c", "1/3", "2/3", 0], ["Te", "6k", 0.3348, 0, 0.2548]], "relaxed_in": "r²SCAN+rVV10", "starting_structure": "a calculated one from the Alexandria database"}, "ground_state": {"method": "r²SCAN+rVV10", "program": "dft", "energy_above_hull_meV_per_atom": 26, "magnetic_order": "antiferromagnetic"}, "notes_on_the_results": {"notes": ["With 2% less and more volume (steps of 0.02 in ln V), and the shape and atoms relaxed, in the same magnetic order, the pressure changes by +0.75 and −0.62 GPa, which is a bulk modulus of 34.3 GPa. Each 1% of volume changes a by 0.10% and c by 0.80%.", "The integral of the spin density's size, which is 0.88 μB per atom, changes by −0.70% when squeezed and by +0.61% when stretched, so d ln m/d ln V is 0.33."]}, "run_times": {"this_property": ["r²SCAN+rVV10 relaxation in a fixed cell, 7 runs (18 atoms, 320 k-points, spin-polarised): from 31 s to 57 s (both of those: 2 steps) on 16 vCPUs, summing to 5.0 min."]}}